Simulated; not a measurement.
{"formula": "Ba2Ag3InSn4", "space_group": "P-4m2", "property": "plasma frequency and Fermi velocity", "method": {"name": "r²SCAN", "program": "The DFT code and BoltzTraP2 26.3.1", "known_error": "In our tests on 28 metals, its plasma frequencies missed the measured ones by 13% in the median and were mostly too high, most of all in the magnets Fe and FeSn, at 1.7 and 2.6 times the measured."}, "notes": ["BoltzTraP2 interpolated the bands from 495 irreducible k-points. The sums over the Fermi surface are at 300 K, without spin–orbit coupling. The plasma frequency is Drude's, unscreened. All electrons are taken to have one mean free path λ, which isn't calculated. Correlations that make electrons heavier are left out."], "values": {"plasma_frequency_eV": 4.01, "rms_fermi_velocity_1e5_m_per_s": 6.48, "resistivity_times_mean_free_path_1e-16_ohm_m2": 21.9, "lowest_plasma_frequency_eV": 2.38, "highest_plasma_frequency_eV": 4.61, "resistivity_times_mean_free_path_along_best_axis_1e-16_ohm_m2": 17.1, "resistivity_times_mean_free_path_along_worst_axis_1e-16_ohm_m2": 50.3}, "structure": {"cell": {"a": 4.783, "c": 12.037}, "sites": [["Ba", "2g", 0, 0.5, 0.2514], ["Ag", "1a", 0, 0, 0], ["Ag", "2g", 0, 0.5, 0.6312], ["In", "1b", 0.5, 0.5, 0], ["Sn", "1c", 0.5, 0.5, 0.5], ["Sn", "1d", 0, 0, 0.5], ["Sn", "2g", 0, 0.5, 0.8609]], "relaxed_in": "r²SCAN", "starting_structure": "a calculated one from the Alexandria database"}, "ground_state": {"method": "r²SCAN", "program": "dft", "energy_above_hull_meV_per_atom": 0, "magnetic_order": "none"}, "notes_on_the_results": {"notes": ["The plasma frequency is 4.61 eV in the ab plane and 2.38 along c, with a root mean square of 4.01. On their own k-mesh, these sums have 0.40 states per eV and atom at the Fermi level.", "The resistivity times λ is 17.1 × 10⁻¹⁶ Ω m² in the ab plane and 50.3 along c, with a harmonic mean of 21.9."]}, "run_times": {"this_property": ["r²SCAN single point with band energies (10 atoms, 192 k-points, bands at 40 k-points): 31 s on 4 vCPUs (AMD EPYC).", "r²SCAN single point with band energies, 6 runs (10 atoms, 192 k-points): from 17 s (bands at 90 k-points) to 51 s (bands at 320 k-points) on 16 vCPUs (AMD EPYC), summing to 3.6 min.", "BoltzTraP2, band interpolation and Boltzmann transport, 4 runs (10 atoms, 5 bands): from 4 s (40 irreducible k-points) to 7 s (192 irreducible k-points) on 4 vCPUs (Intel Xeon), summing to 22 s.", "Together these used 61 vCPU-minutes."]}}